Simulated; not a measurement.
{"formula": "YCu2Al", "space_group": "Fm-3m", "property": "plasma frequency and Fermi velocity", "method": {"name": "r²SCAN", "program": "The DFT code and BoltzTraP2 26.3.1", "known_error": "In our tests on 28 metals, its plasma frequencies missed the measured ones by 13% in the median and were mostly too high, most of all in the magnets Fe and FeSn, at 1.7 and 2.6 times the measured."}, "notes": ["BoltzTraP2 interpolated the bands from 256 irreducible k-points. The sums over the Fermi surface are at 300 K, without spin–orbit coupling. The plasma frequency is Drude's, unscreened. All electrons are taken to have one mean free path λ, which isn't calculated. Correlations that make electrons heavier are left out."], "values": {"plasma_frequency_eV": 4.99, "rms_fermi_velocity_1e5_m_per_s": 6.81, "resistivity_times_mean_free_path_1e-16_ohm_m2": 13.9}, "structure": {"cell": {"a": 6.422}, "sites": [["Y", "4a", 0, 0, 0], ["Cu", "8c", 0.25, 0.25, 0.25], ["Al", "4b", 0.5, 0.5, 0.5]], "relaxed_in": "r²SCAN", "starting_structure": "a guess, made by putting other elements into a known structure and scaling its cell"}, "ground_state": {"method": "r²SCAN", "program": "dft", "energy_above_hull_meV_per_atom": 53, "magnetic_order": "none"}, "notes_on_the_results": {"notes": ["On their own k-mesh, these sums have 0.34 states per eV and atom at the Fermi level.", "The remaining notes are on the crystal's structure and ground state.", "Another structure of this formula, one from Alexandria in space group P6_3/mmc, lies 36 meV per atom below the crystal."]}, "run_times": {"this_property": ["r²SCAN single point with band energies, 5 runs (4 atoms, 9×9×9 k-mesh): from 3 s (bands at 47 k-points) to 28 s (bands at 320 k-points) on 4 vCPUs, summing to 82 s.", "BoltzTraP2, band interpolation and Boltzmann transport, 3 runs (4 atoms, 4 bands): from 6 s (47 irreducible k-points) to 10 s (256 irreducible k-points) on 4 vCPUs (AMD EPYC), summing to 23 s.", "Together these used 7.0 vCPU-minutes."]}}